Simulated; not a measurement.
{"formula": "Rb2YOsO6", "space_group": "Fm-3m", "property": "band gap", "method": {"name": "HSE06, without phonons or spin–orbit coupling", "program": "dft", "known_error": "We have no test on such magnets, and in our tests on 44 magnetic insulators of 3d metals HSE06 missed the measured gap by 0.7 eV on average."}, "notes": ["Whether the gap is direct is judged in the zone of the magnetic cell, which is twice as large as the crystal's primitive cell and folds its bands.", "In our tests on eight semiconductors of Ru or Ir, HSE06's gaps were 0.3 eV wider than measured on average, and r²SCAN's were the nearer in six.", "HSE06 with spin–orbit coupling isn't set up here for magnets.", "Spin–orbit coupling, which is left out, may change this gap.", "An atomic sphere holds only a third to three quarters of a 4d or 5d ion's spin.", "The remaining notes are on the crystal's structure and ground state.", "Without a U, r²SCAN can turn an insulating oxide or halide with moments into a metal.", "r²SCAN can give a metal moments that are too large, or that the real one lacks, and can choose the wrong order."], "caution": "Some of these results are doubtful; see the notes after them.", "values": {"band_gap_eV": 0.86, "gap_type": "indirect", "least_direct_gap_eV": 1.05, "band_gap_with_spin_orbit_eV": null, "sizes_of_the_largest_moments_within_atomic_spheres_μB": {"Os": 0.42}}, "structure": {"cell": {"a": 8.313}, "sites": [["Rb", "8c", 0.25, 0.25, 0.25], ["Y", "4a", 0, 0, 0], ["Os", "4b", 0.5, 0.5, 0.5], ["O", "24e", 0.273, 0, 0]], "relaxed_in": "r²SCAN", "starting_structure": "a calculated one from the Open Quantum Materials Database"}, "ground_state": {"method": "r²SCAN", "program": "dft", "energy_above_hull_meV_per_atom": 20, "band_gap_eV": 0.0, "band_gap_with_spin_orbit_eV": 0.0, "magnetic_order": "antiferromagnetic", "kind_of_order_is_decided_in_this_method": false}, "notes_on_the_results": {"notes": ["HSE06's state is the lower of two that were found with the d or f orbitals filled differently, by 16 meV per atom.", "HSE06 can hold up moments and open a false gap in a compound of a 4d or 5d metal that is really a metal, as many ruthenates and molybdates are.", "The structure was relaxed as a metal's, since r²SCAN leaves it no gap.", "The remaining notes are on the crystal's structure and ground state.", "The magnetic order is undecided, since the lowest states are too close to rank with confidence."]}, "run_times": {"this_property": ["HSE06 single point with band energies (20 atoms, 64 k-points, bands at 10 k-points, spin-polarised): 1.9 min on 16 vCPUs (Intel Xeon).", "HSE06 single point with band energies, 5 runs (20 atoms, 64 k-points, spin-polarised): from 87 s to 2.1 min (both of those: bands at 19 k-points) on 32 vCPUs (Intel Xeon), summing to 9.0 min.", "PBEsol+U single point, 2 runs (20 atoms, 16 k-points, spin-polarised): 9 to 23 s each on 4 vCPUs (Intel Xeon).", "PBEsol+U search for the lowest filling of the orbitals (20 atoms, 16 k-points, spin-polarised, light settings): 2.1 min on 4 vCPUs (Intel Xeon).", "PBEsol+U single point, 2 runs (20 atoms, 16 k-points, spin-polarised): 9 to 12 s each on 4 vCPUs (Intel Xeon).", "Together these used 5.5 vCPU-hours."]}}